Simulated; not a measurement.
{"formula": "LiPbLuSe3", "space_group": "C2/m", "property": "orbital make-up of the electronic states", "method": {"name": "r²SCAN, with Löwdin's projections of the states", "program": "our DFT code", "known_error": "In our tests on 61 crystals, our DFT code and VASP agreed within 0.05 eV on a centre and 1 point on a share nine times in ten, but another choice of orbitals often changes a share by 10 to 60% of itself, and typically moves a centre by 0.1 eV, or by 0.3 for an early metal's d and 0.7 for a metal's p."}, "notes": ["Our DFT code projects the states on free atoms' orbitals, made orthogonal by Löwdin's method, and our own script averages over energy, so counts and shares are approximate.", "A shell's centre is the mean energy of the middle 80% of its filled states, over all its element's atoms, and its marks are the means around their 10% and 90% points. Its count includes its share of the bonds, so a formally empty shell has one too.", "Energies are from the valence-band top, and states are counted down to −12 eV, or −17 for Pb 6s, Pb 6p, Lu 5d and Se 4p. A shell may have gaps between its marks, so its centre is a mean and needn't be a level. Weight in a distant band can pull a mark far out, and the centre too.", "The shares of the highest filled and the lowest empty state are means over any states that are degenerate with them. Those within 0.3 eV can differ, since a flatter band nearby can outweigh that state.", "The rest of the states lies in shells that aren't named, such as most elements' outer s, or in no orbital, as between the atoms. Most metals' empty p shells aren't projected on, so their neighbours' counts and shares take in part of that weight.", "The d shell of Lu is wide enough to take in part of the neighbours' states, so its weight in the filled states can be too high.", "r²SCAN puts Lu's filled 4f levels too high, so their centre is too shallow.", "These states are calculated without spin–orbit coupling, which would split Lu 4f, Pb 6p and Se 4p.", "The remaining notes are on the crystal's structure and ground state.", "Without spin–orbit coupling, the gap in r²SCAN of a compound of Pb, Bi or Po can be far wider than the real one, as it is in PbTe and Bi₂Te₃.", "With spin–orbit coupling a gap in r²SCAN is usually too narrow, so it needn't be nearer the real one than the gap without."], "structure": {"cell": {"a": 17.474, "b": 4.035, "c": 8.635, "beta": 103.85}, "sites": [["Li", "4i", 0.0052, 0, 0.6984], ["Pb", "4i", 0.3661, 0, 0.9374], ["Lu", "4i", 0.335, 0, 0.4159], ["Se", "2a", 0, 0, 0], ["Se", "2d", 0, 0.5, 0.5], ["Se", "4i", 0.1691, 0, 0.3589], ["Se", "4i", 0.1737, 0, 0.8103]], "relaxed_in": "r²SCAN", "starting_structure": "a calculated one from the Open Quantum Materials Database"}, "values": {"filled_shells": {"Pb 6s": {"electrons_per_atom": 1.9, "centre_eV": -7.23, "lower_mark_eV": -8.9, "upper_mark_eV": -1.6}, "Pb 6p": {"electrons_per_atom": 1.5, "centre_eV": null, "lower_mark_eV": null, "upper_mark_eV": -1.3}, "Lu 5d": {"electrons_per_atom": 1.9, "centre_eV": null, "lower_mark_eV": null, "upper_mark_eV": -1.2}, "Lu 4f": {"electrons_per_atom": 14.0, "centre_eV": -4.57, "lower_mark_eV": -4.6, "upper_mark_eV": -4.5}, "Se 4p": {"electrons_per_atom": 4.8, "centre_eV": -2.07, "lower_mark_eV": -3.8, "upper_mark_eV": -0.7}}, "shares_within_0.3_eV_of_the_valence_band_top_percent": {"Se 4p": 82, "Pb 6s": 11, "Pb 6p": 3, "Lu 5d": 2, "the rest": 2}, "shares_within_0.3_eV_of_the_conduction_band_bottom_percent": {"Pb 6p": 52, "Lu 5d": 24, "Se 4p": 7, "the rest": 16}, "shares_of_the_highest_filled_state_percent": {"Se 4p": 76, "Pb 6s": 19, "Lu 5d": 2, "Pb 6p": 1, "the rest": 2}, "shares_of_the_lowest_empty_state_percent": {"Pb 6p": 45, "Lu 5d": 33, "Se 4p": 5, "the rest": 18}}, "ground_state": {"method": "r²SCAN", "program": "our DFT code", "energy_above_hull_meV_per_atom": 50, "magnetic_order": "none"}, "notes_on_the_results": {"notes": ["Part of Pb 6p lies far down, among the s bands, which pull its lower mark down to −11.9 eV, and can pull its centre too, which comes out at −3.73 eV, so neither is given as a value.", "Part of Lu 5d lies far down, among the s bands, which pull its lower mark down to −12.3 eV, and can pull its centre too, which comes out at −3.68 eV, so neither is given as a value."]}, "run_times": {"this_property": ["Our DFT code, r²SCAN single point with density of states (12 atoms, 147 k-points, 1,372-point k-mesh for the density of states): 2.1 min on 16 vCPUs (Intel Xeon)."]}}